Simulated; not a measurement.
{"formula": "CoNb2O6", "space_group": "Pbcn", "property": "the electronic and static permittivities, Born charges and optical vibrations at Γ", "method": {"name": "the dielectric response, starting from the crystal as relaxed in PBE+D3", "program": "our DFT code", "run_in": "PBE+D3", "as_run": ["Our DFT code calculated the response to a field and the vibrations at Γ by perturbation theory in PBE+D3, for the relaxed crystal, in its magnetic order."], "by_quantity": ["birefringence: PBE+D3, of the electrons alone, at long wavelengths; in size", "refractive index: PBE+D3, of the electrons alone, at long wavelengths"], "in_general": "Perturbation theory gives the electronic permittivity and, except in most magnets, the Born charges. Where it can't take the ground state's functional, another stands in. Harmonic vibrations give the ions' part. Against measurements, r²SCAN's electronic permittivity was typically 5% off (HSE06's 2%), at worst 31% high or 66% low, and the top frequency 3%. Across 120 crystals, r²SCAN's static permittivity was typically 4% off below 20, and 21% above. Our DFT code gives the electrons' response and force constants. A repeat uses VASP. Our own scripts take slopes where runs give only forces or Berry phases, impose symmetry and sum rules, find the modes, and apply Gonze and Lee's formulas.", "caveats": ["In our tests r²SCAN's ε∞ was 7% above measurement in GaAs, but 29% in Cu₂O, whose band edge has d states."]}, "notes": ["Our DFT code calculated the response to a field and the vibrations at Γ by perturbation theory in PBE+D3, for the relaxed crystal, in its magnetic order."], "caution": "Some of these results are doubtful; see the notes after them.", "values": {"electronic_permittivity": 7.93, "static_permittivity": 29.7, "refractive_index": 2.816, "birefringence": 0.29, "lowest_optical_vibration_at_Γ_in_cm⁻¹": 71, "highest_vibration_at_Γ_without_the_longitudinal_shift_in_cm⁻¹": 807, "highest_vibration_at_Γ_with_the_longitudinal_shift_in_cm⁻¹": 807}, "structure": {"cell": {"a": 14.122, "b": 5.739, "c": 5.036}, "sites": [["Co", "4c", 0, 0.1526, 0.25], ["Nb", "8d", 0.1596, 0.3194, 0.7431], ["O", "8d", 0.0785, 0.1192, 0.9096], ["O", "8d", 0.0946, 0.3922, 0.4181], ["O", "8d", 0.2447, 0.3776, 0.0729]], "relaxed_in": "PBE+D3", "starting_structure": "a measured one from the Crystallography Open Database"}, "notes_on_the_results": {"notes": ["Electronic permittivity ε∞, with the ions held: 7.67 along a, 7.23 along b and 8.88 along c, with a mean of 7.93. Well below the gap and above the vibrations, the mean gives a refractive index of 2.816, and the birefringence is 0.290. In PBE+D3, whose gaps are usually too narrow, the least direct gap is only 0.35 eV, so the index and the figures that follow from it may be too large. In our tests r²SCAN's ε∞ was 7% above measurement in GaAs, but 29% in Cu₂O, whose band edge has d states.", "Born charges in e, as means over directions: Co +2.46 (principal values +2.18, +2.19 and +3.02), Nb +6.55 (principal values +5.68, +6.50 and +7.47), O1 −2.19 (principal values −4.20, −1.33 and −1.05), O2 −2.63 (principal values −4.22, −2.64 and −1.04), O3 −2.95 (principal values −5.21, −2.62 and −1.03).", "Static permittivity, with the ions free and the cell held: 24.1 along a, 25.2 along b and 39.7 along c, with a mean of 29.7. Of the 21.7 that the ions add to the mean, 4.28 comes from the vibration at 213 cm⁻¹ (kinetic energy 78% O and 22% Nb), 2.83 from that at 237 cm⁻¹ (53% O and 39% Nb) and 2.71 from that at 224 cm⁻¹ (49% O, 37% Nb and 14% Co). The lowest vibration that adds 0.1 or more is at 122 cm⁻¹ (80% Nb and 16% Co), and adds 0.84. The polar vibrations' mean frequency, weighted by what each adds and taken over inverse squares, is 221 cm⁻¹.", "Optical vibrations at Γ, without the longitudinal shift, run from 71 to 807 cm⁻¹, and number 105. The lowest one's kinetic energy is 77% Nb and 23% O, and the highest one's 88% O and 12% Nb. With the field that a long polar wave brings, the polar vibrations reach 791 cm⁻¹ at most, so the highest frequency is still the 807 of one that isn't polar."], "on_the_method": {"caveats": ["In PBE+D3, whose gaps are usually too narrow, the least direct gap is only 0.35 eV, so the index and the figures that follow from it may be too large.", "D3's coefficients change steeply with this crystal's size, which may have given it a false cell, energy, modulus or magnetic order."]}}, "run_times": {"this_calculation": ["Our DFT code, PBE+D3 DFPT Γ-point phonons, permittivity and Born charges with their ground state (36 atoms, 100 k-points, 400-point k-mesh for the field's response in a reduced basis, spin-polarised): 1.9 h on 32 vCPUs (Intel Xeon)."]}}